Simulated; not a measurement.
{"material": "amorphous SiO₂/largely crystalline HfO₂ with an oxide layer of 75% Ga and 25% C", "family": "dipole layers between amorphous silica and largely crystalline hafnia", "design": {"dopant": "C", "codopant": "Ga", "share": 75}, "added_cations_1e14_per_cm2": {"C": 1.81, "Ga": 5.44}, "method": "Learned potentials made this structure. NEP89 quenched the two films, and PET-MAD relaxed them, and then, with every mass set to 25 u, melted the middle of the stack at 5000 K, held it at 3200 K for 4.5 ps, cooled it to 1400 K in 9 ps and then to 100 K, and relaxed it. r²SCAN at 500 eV (PAW, Γ point, dipole correction) then relaxed it for up to 12 steps, towards 0.12 eV/Å. Atoms tagged 0 stayed where the potentials put them, and those tagged 2 moved as one body. The undoped stacks' and crystalline oxides' values were calculated beforehand in the DFT code, with the same PAW files. A threshold shift is the vacuum step of a blank, which is the same stack with a layer of HfO₂, less this stack's. In trials with C alone, no chain of bonds joined the silica to the hafnia in 12 of 16 cells. The shift of such a cell is that of two separate faces with the oxide between them, and not of a bonded gate stack. About half of the carbon was free CO₂.", "check_against_measurements": "This method missed its check: for six elements, differences between mean shifts were 0.32 V off, where 0.25 was allowed and predicting no change gives 0.44. That supports a large change's direction, and not its size. The other quantities are unchecked. No measured shift was compared for C. No measured shift was compared for Ga.", "limits": "There is no silicon channel, gate metal or fixed charge, and the layer was put at the interface by hand. The potentials have no explicit long-range electrostatics. PET-MAD's energies favour large dipoles more than r²SCAN's do, so it probably exaggerates differences between layers. The slab's free faces can set its gap. The melt's height is fixed by an assumed volume for each oxide, which the added thickness mostly repeats.", "note": "This is one small glass. Its step scatters from glass to glass by 0.6 to 1.2 V, depending on the layer, so only the mean of many is a prediction. A state's shares are as the DFT code divides it among the atoms, and another division would give other shares.", "zero_of_the_shifts": "The blank only adds HfO₂ to HfO₂, which should shift nothing, yet its vacuum step lies 0.26 ± 0.05 V from that of the stack with no layer, for an unknown cause. So the zero of these shifts is unsure by about that much, and those from the blank were mostly more negative than the measured ones.", "threshold_shift_of_all_cells_V": {"mean": 0.051, "standard_error": 0.082, "cells": 126, "mean_from_the_stack_with_no_layer": 0.314}, "r2SCAN": {"vacuum_step_hafnia_less_silica_eV": -2.452, "slab_gap_eV": 3.833, "highest_filled_state_shares": {"O": 0.95, "Si": 0.03, "Hf": 0.0, "Ga": 0.01, "C": 0.0}, "lowest_empty_state_shares": {"O": 0.39, "Si": 0.0, "Hf": 0.61, "Ga": 0.0, "C": 0.0}, "threshold_shift_V": 1.425, "largest_force_left_eV_per_angstrom": 0.515, "dopants": {"C": {"effective_coordination_number": 2.77, "oxygen_bond_angstrom": 1.274, "share_of_its_oxygens_on_Si": 0.0, "share_of_its_oxygens_on_Hf": 0.33}, "Ga": {"effective_coordination_number": 3.78, "oxygen_bond_angstrom": 1.838, "share_of_its_oxygens_on_Si": 0.39, "share_of_its_oxygens_on_Hf": 0.33}}, "Si_O_Si_bridges": 45, "oxygens_on_one_Si": 6, "O_O_bonds": 0}, "structure_from_the_learned_potentials": {"cell_angstrom": [10.5, 10.5, 29.0], "elements": "O Si O Si O O O O O O Si O Si O O O O Si O Si O O O Si O O Si O O O O Si Si Si O O Si O Si O O O O O O O Si Si Si O Si O Si Si O Si O O O O Si O Si Si O O O O O O Si O O Hf O O O O O O O Hf O O Hf O O Hf Hf Hf Hf O O O O O Hf O O O O O Hf O Hf Hf Hf O Hf O Hf Hf O O O Hf O Hf Hf O O O O Hf O O O O O O Hf O O Hf O O Hf O O Hf Hf O O O Ga O O O Ga Ga O O C O Ga C O O O O Ga O O O Ga", "tags": "100011000101101101011011100110011111000111001110001001111000010000000100112112122211122211122211212112212121122112112112212212222112221121122211111111111111111111111", "positions_angstrom": [[1.029, 2.63, 10.572], [8.499, 0.38, 6.398], [6.005, 5.307, 7.99], [9.253, 5.872, 6.933], [7.07, 2.038, 12.05], [6.682, 3.835, 10.153], [2.183, 1.842, 8.178], [8.112, 10.235, 7.841], [0.698, 2.908, 6.258], [6.133, 9.053, 9.286], [9.8, 2.844, 7.105], [9.542, 5.986, 10.529], [0.958, 1.642, 9.286], [5.594, 0.103, 7.371], [1.758, 5.023, 9.958], [1.037, 7.668, 14.326], [1.512, 9.627, 7.847], [6.436, 8.603, 10.81], [10.091, 1.973, 8.442], [8.916, 7.263, 9.778], [4.207, 3.908, 9.439], [7.318, 10.379, 5.386], [6.771, 1.026, 9.683], [3.331, 4.856, 10.346], [7.043, 9.832, 11.678], [7.854, 5.862, 6.1], [1.434, 7.113, 6.083], [0.892, 0.203, 10.01], [2.906, 8.456, 9.775], [1.994, 0.681, 5.818], [9.397, 4.352, 7.471], [2.451, 7.303, 13.735], [10.197, 9.97, 10.834], [1.275, 4.059, 11.223], [9.154, 6.696, 13.058], [5.019, 8.304, 11.529], [5.011, 2.874, 6.183], [5.503, 6.865, 5.882], [4.252, 7.87, 5.89], [7.451, 7.37, 10.543], [3.613, 8.315, 14.397], [9.094, 0.673, 10.949], [9.069, 6.907, 8.196], [4.816, 9.271, 5.174], [9.635, 8.698, 9.964], [4.122, 6.224, 10.505], [6.778, 3.624, 11.792], [2.5, 8.381, 8.239], [2.096, 2.129, 6.574], [8.59, 2.023, 6.375], [3.628, 7.692, 10.992], [5.71, 4.23, 5.602], [5.738, 3.947, 8.866], [9.316, 5.475, 12.063], [8.065, 4.473, 12.244], [7.507, 0.798, 11.13], [0.197, 4.603, 12.243], [1.685, 7.072, 7.703], [0.053, 6.23, 5.965], [9.991, 10.393, 6.092], [1.025, 9.971, 6.317], [5.462, 4.036, 12.619], [6.66, 10.376, 8.553], [6.28, 5.552, 6.389], [3.852, 8.416, 7.357], [5.303, 1.534, 5.301], [3.381, 3.003, 6.149], [5.571, 2.79, 7.727], [1.128, 8.597, 5.488], [0.134, 9.433, 12.257], [5.718, 0.02, 5.748], [2.946, 6.941, 5.398], [1.367, 2.609, 19.658], [8.226, 9.678, 18.252], [6.478, 9.216, 22.006], [0.904, 2.812, 14.059], [4.481, 7.761, 19.578], [6.476, 3.969, 22.007], [9.985, 2.83, 17.99], [8.228, 3.643, 23.818], [8.228, 8.894, 23.819], [4.726, 5.083, 22.301], [4.639, 8.544, 16.705], [1.184, 0.096, 20.134], [10.043, 1.557, 19.679], [9.977, 9.217, 22.002], [1.234, 1.2, 23.766], [8.226, 10.332, 22.292], [1.267, 3.89, 18.025], [3.01, 1.313, 19.658], [8.476, 4.103, 18.263], [9.98, 1.242, 21.811], [4.728, 1.2, 23.765], [2.974, 3.97, 22.008], [1.482, 7.734, 19.369], [8.255, 0.139, 20.116], [4.728, 10.331, 22.293], [4.795, 0.08, 20.214], [1.225, 3.641, 23.826], [9.647, 8.257, 18.638], [6.463, 0.377, 18.181], [6.477, 6.493, 21.816], [2.976, 7.747, 23.397], [8.207, 5.672, 19.854], [2.976, 2.494, 23.393], [4.673, 3.955, 18.395], [9.977, 2.496, 23.394], [5.9, 5.692, 17.874], [1.033, 9.422, 18.32], [1.222, 8.894, 23.82], [1.227, 5.081, 22.3], [10.171, 6.601, 19.646], [6.599, 3.276, 18.519], [2.979, 1.247, 21.805], [6.819, 8.386, 14.463], [2.954, 6.441, 19.734], [4.723, 3.641, 23.821], [6.282, 6.579, 19.606], [4.991, 9.416, 18.506], [9.98, 3.966, 22.006], [8.22, 1.204, 23.763], [1.229, 5.314, 20.221], [1.233, 6.453, 23.769], [1.226, 10.333, 22.292], [10.25, 5.351, 18.124], [2.982, 6.497, 21.813], [2.975, 9.221, 22.011], [9.976, 6.492, 21.816], [8.229, 6.452, 23.771], [2.941, 5.172, 18.183], [6.58, 1.666, 19.766], [6.475, 1.243, 21.807], [4.728, 8.89, 23.819], [6.478, 7.744, 23.398], [1.432, 3.759, 16.025], [8.406, 2.701, 19.997], [9.977, 7.749, 23.395], [4.73, 5.252, 20.175], [6.832, 8.356, 18.942], [6.475, 2.495, 23.391], [8.229, 5.082, 22.298], [4.727, 6.45, 23.775], [3.063, 10.227, 18.374], [4.642, 2.55, 19.874], [5.23, 7.676, 15.156], [7.662, 9.179, 16.361], [7.999, 4.504, 16.424], [3.072, 3.173, 14.595], [10.068, 8.202, 13.436], [3.98, 4.519, 13.507], [9.975, 0.252, 18.087], [3.107, 2.526, 17.788], [1.675, 3.256, 14.85], [2.883, 4.126, 11.817], [3.869, 2.222, 16.038], [7.804, 8.893, 15.114], [2.527, 7.573, 12.132], [5.089, 3.54, 16.397], [8.911, 9.153, 14.565], [4.044, 0.558, 15.544], [3.178, 9.524, 15.822], [1.548, 9.241, 16.49], [2.876, 5.799, 14.041], [5.447, 5.906, 14.866], [6.32, 4.928, 16.081]]}, "structure_after_r2SCAN": {"cell_angstrom": [10.5, 10.5, 29.0], "elements": "O Si O Si O O O O O O Si O Si O O O O Si O Si O O O Si O O Si O O O O Si Si Si O O Si O Si O O O O O O O Si Si Si O Si O Si Si O Si O O O O Si O Si Si O O O O O O Si O O Hf O O O O O O O Hf O O Hf O O Hf Hf Hf Hf O O O O O Hf O O O O O Hf O Hf Hf Hf O Hf O Hf Hf O O O Hf O Hf Hf O O O O Hf O O O O O O Hf O O Hf O O Hf O O Hf Hf O O O Ga O O O Ga Ga O O C O Ga C O O O O Ga O O O Ga", "tags": "100011000101101101011011100110011111000111001110001001111000010000000100112112122211122211122211212112212121122112112112212212222112221121122211111111111111111111111", "positions_angstrom": [[1.003, 2.62, 10.554], [8.499, 0.38, 6.398], [6.005, 5.307, 7.99], [9.253, 5.872, 6.933], [7.254, 2.086, 12.016], [6.726, 3.848, 10.123], [2.183, 1.842, 8.178], [8.112, 10.235, 7.841], [0.698, 2.908, 6.258], [6.175, 9.043, 9.285], [9.8, 2.844, 7.105], [9.642, 6.006, 10.552], [0.962, 1.625, 9.273], [5.594, 0.103, 7.371], [1.772, 5.025, 9.981], [1.411, 7.641, 14.444], [1.512, 9.627, 7.847], [6.522, 8.62, 10.805], [10.091, 1.973, 8.442], [9.01, 7.27, 9.78], [4.214, 3.894, 9.449], [7.318, 10.379, 5.386], [6.816, 1.024, 9.686], [3.343, 4.843, 10.348], [7.088, 9.863, 11.676], [7.854, 5.862, 6.1], [1.434, 7.113, 6.083], [0.978, 0.199, 10.022], [2.906, 8.382, 9.797], [1.994, 0.681, 5.818], [9.397, 4.352, 7.471], [2.836, 7.232, 13.879], [10.309, 9.938, 10.857], [1.267, 4.031, 11.206], [9.412, 6.724, 13.115], [5.114, 8.288, 11.502], [5.011, 2.874, 6.183], [5.503, 6.865, 5.882], [4.252, 7.87, 5.89], [7.565, 7.41, 10.563], [4.051, 8.115, 14.638], [9.18, 0.618, 10.944], [9.069, 6.907, 8.196], [4.816, 9.271, 5.174], [9.778, 8.676, 9.961], [4.144, 6.19, 10.555], [6.874, 3.651, 11.754], [2.5, 8.381, 8.239], [2.096, 2.129, 6.574], [8.59, 2.023, 6.375], [3.709, 7.685, 11.014], [5.71, 4.23, 5.602], [5.738, 3.947, 8.866], [9.406, 5.516, 12.091], [8.084, 4.599, 12.235], [7.599, 0.804, 11.108], [0.222, 4.546, 12.267], [1.685, 7.072, 7.703], [0.053, 6.23, 5.965], [9.991, 10.393, 6.092], [1.025, 9.971, 6.317], [5.533, 3.99, 12.564], [6.66, 10.376, 8.553], [6.28, 5.552, 6.389], [3.852, 8.416, 7.357], [5.303, 1.534, 5.301], [3.381, 3.003, 6.149], [5.571, 2.79, 7.727], [1.128, 8.597, 5.488], [0.276, 9.418, 12.282], [5.718, 0.02, 5.748], [2.946, 6.941, 5.398], [1.912, 2.171, 20.018], [8.787, 9.226, 18.561], [7.057, 8.788, 22.36], [1.21, 3.03, 14.282], [5.029, 7.324, 19.862], [7.055, 3.541, 22.362], [10.524, 2.416, 18.353], [8.808, 3.215, 24.172], [8.807, 8.466, 24.173], [5.305, 4.655, 22.655], [5.165, 8.415, 16.945], [1.75, -0.334, 20.499], [10.575, 1.123, 20.026], [10.556, 8.789, 22.357], [1.814, 0.772, 24.12], [8.806, 9.904, 22.647], [1.816, 3.466, 18.414], [3.572, 0.909, 20.007], [9.0, 3.692, 18.577], [10.559, 0.814, 22.166], [5.308, 0.772, 24.119], [3.554, 3.542, 22.362], [2.042, 7.284, 19.725], [8.825, -0.302, 20.461], [5.308, 9.903, 22.648], [5.378, -0.347, 20.559], [1.804, 3.213, 24.18], [10.202, 7.83, 19.033], [7.038, -0.067, 18.515], [7.056, 6.065, 22.17], [3.556, 7.319, 23.752], [8.768, 5.234, 20.211], [3.556, 2.066, 23.747], [5.252, 3.534, 18.737], [10.557, 2.068, 23.748], [6.471, 5.27, 18.273], [1.585, 8.984, 18.7], [1.802, 8.466, 24.174], [1.806, 4.653, 22.654], [10.734, 6.16, 19.993], [7.151, 2.772, 18.786], [3.559, 0.819, 22.16], [7.228, 8.449, 14.709], [3.519, 6.002, 20.086], [5.302, 3.213, 24.176], [6.848, 6.173, 19.976], [5.54, 9.002, 18.84], [10.56, 3.538, 22.361], [8.799, 0.776, 24.117], [1.8, 4.865, 20.573], [1.812, 6.025, 24.124], [1.805, 9.905, 22.647], [10.812, 4.93, 18.474], [3.561, 6.069, 22.168], [3.555, 8.793, 22.365], [10.556, 6.064, 22.17], [8.808, 6.024, 24.125], [3.496, 4.751, 18.543], [7.137, 1.216, 20.101], [7.055, 0.815, 22.161], [5.308, 8.462, 24.173], [7.057, 7.316, 23.752], [1.965, 3.276, 16.39], [8.94, 2.275, 20.354], [10.557, 7.321, 23.749], [5.301, 4.824, 20.535], [7.387, 7.932, 19.28], [7.054, 2.067, 23.745], [8.808, 4.654, 22.652], [5.307, 6.022, 24.129], [3.616, 9.841, 18.733], [5.214, 2.129, 20.23], [5.731, 7.534, 15.387], [8.275, 8.679, 16.674], [8.485, 4.19, 16.788], [3.438, 3.015, 14.749], [10.437, 8.161, 13.524], [3.98, 4.238, 13.383], [10.531, -0.18, 18.434], [3.671, 2.15, 18.15], [2.082, 3.123, 15.094], [2.885, 4.043, 11.795], [4.247, 2.07, 16.269], [8.294, 8.72, 15.37], [2.765, 7.61, 12.293], [5.545, 3.289, 16.684], [9.366, 9.059, 14.802], [4.185, 0.421, 15.696], [3.629, 9.287, 16.114], [2.109, 8.747, 16.893], [3.276, 5.706, 14.081], [6.093, 5.811, 15.258], [6.812, 4.685, 16.41]]}, "run_times": ["melt and quench of 2 cells with the learned potential PET-MAD, 64 runs (165 atoms): 2,053 to 5,381 s each on 4 vCPUs (AMD EPYC, Intel Xeon).", "r²SCAN relaxation, 126 runs (165 atoms): 139 to 1,157 s each on 16 vCPUs (AMD EPYC, Intel Xeon).", "HSE06 single point, 4 runs (165 atoms): 400 to 751 s each on 16 vCPUs (AMD EPYC, Intel Xeon)."]}